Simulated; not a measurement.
{"formula": "BaCuGa", "space_group": "P-1", "property": "orbital make-up of the electronic states", "method": {"name": "r²SCAN+rVV10, with Löwdin's projections of the states", "program": "our DFT code", "known_error": "In our tests on 61 crystals, our DFT code and VASP agreed within 0.05 eV on a centre and 1 point on a share nine times in ten, but another choice of orbitals often changes a share by 10 to 60% of itself, and typically moves a centre by 0.1 eV, or by 0.3 for an early metal's d and 0.7 for a metal's p."}, "notes": ["Our DFT code projects the states on free atoms' orbitals, made orthogonal by Löwdin's method, and our own script averages over energy, so counts and shares are approximate.", "A shell's centre is the mean energy of the middle 80% of its filled states, over all its element's atoms, and its marks are the means around their 10% and 90% points. Its count includes its share of the bonds, so a formally empty shell has one too.", "Energies are from the Fermi level, and states are counted down to −12 eV, or −17 for Ba 5p, Ga 4s and Ga 4p. A shell may have gaps between its marks, so its centre is a mean and needn't be a level. Weight in a distant band can pull a mark far out, and the centre too.", "Densities of states are of both spins, and are converged to about 5%, except beside narrow peaks and in dips. Those at the Fermi level are averaged over about 0.1 eV, so beside a steep edge they take in its tail.", "The rest of the states lies in shells that aren't named, such as most elements' outer s, or in no orbital, as between the atoms. Most metals' empty p shells aren't projected on, so their neighbours' counts and shares take in part of that weight.", "The empty d shell of Ba is projected on for the shares, and not for the counts.", "The d shell of Ba is wide enough to take in part of the neighbours' states, so its weight at the Fermi level can be too high.", "These states are calculated without spin–orbit coupling, which would split Ba 5p."], "caution": "The crystal's structure or ground state is in some doubt; see the notes after the results.", "values": {"filled_shells": {"Ba 5p": {"electrons_per_atom": 6.0, "centre_eV": -14.19, "lower_mark_eV": -14.4, "upper_mark_eV": -14.0}, "Cu 3d": {"electrons_per_atom": 9.7, "centre_eV": -3.32, "lower_mark_eV": -4.0, "upper_mark_eV": -2.5}, "Ga 4s": {"electrons_per_atom": 1.5, "centre_eV": -6.05, "lower_mark_eV": -8.4, "upper_mark_eV": -1.7}, "Ga 4p": {"electrons_per_atom": 2.9, "centre_eV": -2.12, "lower_mark_eV": -6.4, "upper_mark_eV": -0.4}}, "states_at_the_fermi_level_per_eV_per_atom": 0.51, "mean_states_per_eV_per_atom_in_ranges_from_the_fermi_level": {"−1.5 to 0 eV": 0.56, "−0.3 to 0 eV": 0.51, "0 to 0.3 eV": 0.51, "0 to 1.5 eV": 0.63}, "shares_at_the_fermi_level_percent": {"Ba 5d": 45, "Ga 4p": 32, "Cu 3d": 6, "Ga 4s": 3, "the rest": 14}, "states_at_the_fermi_level_per_eV_per_atom_of_its_element": {"Ba 5d": 0.69, "Cu 3d": 0.098, "Ga 4s": 0.04, "Ga 4p": 0.5}}, "structure": {"cell": {"a": 4.303, "b": 4.416, "c": 9.344, "alpha": 92.31, "beta": 92.51, "gamma": 97.43}, "sites": [["Ba", "2i", 0.2182, 0.2298, 0.2911], ["Cu", "2i", 0.2215, 0.8207, 1.0009], ["Ga", "2i", 0.2867, 0.317, 0.8952]], "relaxed_in": "r²SCAN+rVV10", "starting_structure": "a calculated one from the Alexandria database"}, "ground_state": {"method": "r²SCAN+rVV10", "program": "our DFT code", "energy_above_hull_meV_per_atom": 61, "magnetic_order": "ferromagnetic", "kind_of_order_is_decided_in_this_method": false}, "notes_on_the_results": {"notes": ["Within 1.5 eV of the Fermi level the density of states, per eV and atom and averaged over about 0.1 eV, is highest (0.78) at +0.75 eV. Within 1.5 eV of the Fermi level it is lowest (0.38) at the lower end of that range.", "The remaining notes are on the crystal's structure and ground state.", "The crystal lies 61 meV per atom above another structure of this formula, one from Alexandria in space group P2_13.", "The magnetic order is undecided, since no order with opposed spins was tried. DFT often gives a metal weak moments that the real one lacks, so this one's may not be real."]}, "run_times": {"this_property": ["Our DFT code, r²SCAN+rVV10 single point with density of states, 2 runs (6 atoms, 256 k-points, 1,680-point k-mesh for the density of states, spin-polarised): 86 s to 1.7 min each on 16 vCPUs (AMD EPYC).", "Of these, the runs added for the analysis of the shells (methods run: r²SCAN+rVV10) used 28 vCPU-minutes.", "Of these, the runs added for the analysis of the Fermi level (methods run: r²SCAN+rVV10) used 23 vCPU-minutes.", "A calculation may also rest on runs that weren't added for it."]}}